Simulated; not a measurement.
{"material": "amorphous SiO₂/largely crystalline HfO₂ with an oxide layer of Gd, at 10.9×10¹⁴ cations/cm²", "family": "thinner and thicker dipole layers between amorphous silica and largely crystalline hafnia", "design": {"dopant": "Gd", "codopant": null, "share": 50, "cations": 12}, "added_cations_1e14_per_cm2": {"Gd": 10.88}, "method": "Learned potentials made this structure. NEP89 quenched the two films, and PET-MAD relaxed them, and then, with every mass set to 25 u, melted the middle of the stack at 5000 K, held it at 3200 K for 4.5 ps, cooled it to 1400 K in 9 ps and then to 100 K, and relaxed it. r²SCAN in VASP at 420 eV (PAW, Γ point, dipole correction) then relaxed it for up to 12 steps, towards 0.12 eV/Å. Atoms tagged 0 stayed where the potentials put them, and those tagged 2 moved as one body. A threshold shift is the vacuum step of a blank, which is the same stack with a layer of HfO₂, less this stack's. The learned potential is poor for open 4f shells, so it melted Y in place of Gd, and only the DFT relaxation tells the two apart. There Gd is trivalent, with its 4f electrons held in the core, so their levels are left out of the gap. Our DFT code has no PAW file of Eu, Gd or Yb with 4f in the core, so VASP calculated these cells. The undoped ones are our DFT code's. The blank's layer has as many cations as this one. What HSE06 adds to the blank is taken from a blank with eight. No cell was tested for whether bonds still join the silica to the hafnia.", "check_against_measurements": "At this dose the method failed its check. With La, Al and Y, mean shifts from the blank were 0.37 V off, where predicting no shift gives 0.29, though the three came out in the measured order. From the stack with no layer, which wasn't the check's zero, they were 0.20 V off. The measured values were interpolated or scaled from other doses, and the other elements and quantities are unchecked at this one. Measured with Gd alone, in other stacks: about −0.35 V from a cap of unknown dose, though +0.11 V without the gate's silicon overlayer (Caraveo-Frescas et al., Applied Physics Letters, 2012).", "limits": "There is no silicon channel, gate metal or fixed charge, and the layer was put at the interface by hand. The potentials have no explicit long-range electrostatics. PET-MAD's energies favour large dipoles more than r²SCAN's do, so it probably exaggerates differences between layers. The slab's free faces can set its gap. The melt's height is fixed by an assumed volume for each oxide, which the added thickness mostly repeats.", "note": "This is one small glass. Its step scatters from glass to glass by 0.6 to 1.2 V, depending on the layer, so only the mean of many is a prediction. A state's shares are of its weight inside VASP's PAW spheres, and another division would give other shares.", "zero_of_the_shifts": "The blank only adds HfO₂ to HfO₂, which should shift nothing, yet its vacuum step lies 0.41 ± 0.05 V from that of the stack with no layer, for an unknown cause. So the zero of these shifts is unsure by about that much, and those from the blank were mostly more negative than the measured ones.", "threshold_shift_of_all_cells_V": {"mean": -0.701, "standard_error": 0.078, "cells": 128, "mean_from_the_stack_with_no_layer": -0.291}, "r2SCAN": {"vacuum_step_hafnia_less_silica_eV": -2.048, "slab_gap_eV": 3.671, "highest_filled_state_shares": {"Si": 0.01, "O": 0.93, "Hf": 0.0, "Gd": 0.06}, "lowest_empty_state_shares": {"Si": 0.0, "O": 0.15, "Hf": 0.85, "Gd": 0.0}, "threshold_shift_V": 0.251, "largest_force_left_eV_per_angstrom": 0.113, "dopants": {"Gd": {"effective_coordination_number": 5.07, "oxygen_bond_angstrom": 2.272, "share_of_its_oxygens_on_Si": 0.59, "share_of_its_oxygens_on_Hf": 0.44}}, "Si_O_Si_bridges": 37, "oxygens_on_one_Si": 22, "O_O_bonds": 0}, "structure_from_the_learned_potentials": {"cell_angstrom": [10.5, 10.5, 31.0], "elements": "Si O Si O O O O Si Si Si O Si Si O O O O O Si O O O Si Si O O Si O O Si Si O Si O O O O O Si O O Si O O O O O Si Si O O O O Si Si O O O O O O Si Si O O O O Si O Si O O O Hf Hf O Hf Hf O Hf Hf O O O O O O O O O Hf Hf Hf O O O O O O O Hf Hf Hf Hf O O O O Hf O O O Hf O O Hf O O O O O Hf O O O O O Hf O O O O Hf O Hf Hf Hf Hf O O O O O Hf O O Gd O O Gd O O Gd O O Gd Gd O O O Gd O Gd Gd Gd Gd O O O Gd O Gd O O", "tags": "111110010000110110011101010101100001001110000101001011000001110010111011222111211211211111222111121211121212111112122212112122121112111112111221111111111111111111111111111111", "positions_angstrom": [[6.49, 6.24, 9.835], [6.698, 9.238, 13.2], [3.413, 2.166, 10.409], [8.592, 1.728, 16.815], [7.043, 0.599, 9.442], [4.228, 0.771, 6.065], [3.615, 0.023, 8.42], [0.259, 5.287, 9.787], [8.544, 1.323, 6.181], [1.654, 8.799, 6.685], [7.317, 7.693, 6.162], [6.32, 3.353, 6.217], [7.076, 3.845, 11.658], [7.092, 3.047, 10.235], [10.498, 6.438, 8.606], [8.267, 3.689, 12.712], [9.605, 4.555, 10.563], [3.289, 8.769, 6.516], [4.272, 9.977, 7.035], [6.181, 7.607, 10.649], [9.624, 0.188, 10.127], [5.489, 6.626, 13.63], [1.027, 1.058, 5.896], [6.298, 2.046, 9.247], [3.034, 5.487, 8.082], [2.106, 1.229, 9.937], [7.544, 6.204, 6.805], [1.01, 5.978, 11.157], [8.376, 9.32, 8.045], [3.278, 10.112, 15.189], [7.356, 2.276, 15.871], [3.107, 3.1, 7.191], [0.102, 6.146, 7.027], [7.594, 2.522, 5.632], [7.888, 10.376, 5.765], [5.894, 2.177, 16.665], [9.104, 5.886, 6.498], [1.35, 9.315, 8.227], [7.655, 10.444, 13.735], [2.744, 7.064, 13.126], [3.501, 6.204, 10.826], [2.081, 4.222, 7.726], [1.308, 1.248, 7.502], [0.946, 4.78, 6.719], [2.177, 1.953, 5.118], [4.841, 1.725, 9.851], [8.712, 1.345, 7.825], [6.28, 7.454, 17.727], [7.343, 9.203, 6.765], [6.665, 4.953, 6.225], [7.086, 1.211, 14.631], [1.139, 9.95, 5.638], [6.718, 8.976, 17.406], [3.755, 5.202, 9.546], [8.544, 0.18, 8.949], [5.803, 9.532, 7.157], [6.145, 2.661, 7.696], [0.892, 7.412, 6.377], [7.179, 6.339, 8.384], [5.102, 6.865, 16.765], [1.125, 4.084, 9.064], [9.742, 0.448, 11.749], [2.012, 0.276, 8.613], [4.918, 3.121, 5.38], [3.272, 2.058, 11.989], [10.025, 1.533, 5.536], [0.028, 9.664, 12.381], [2.404, 5.905, 12.035], [3.33, 3.731, 10.023], [3.613, 2.255, 5.891], [5.315, 5.254, 9.351], [9.084, 6.707, 13.878], [2.022, 9.625, 24.033], [9.028, 7.953, 25.163], [0.288, 5.517, 23.555], [2.197, 6.827, 15.929], [9.028, 2.631, 22.942], [4.025, 6.85, 14.973], [9.037, 4.527, 24.06], [7.654, 5.55, 19.592], [5.48, 7.689, 21.326], [7.278, 6.708, 25.291], [3.819, 6.34, 21.603], [7.164, 1.009, 22.733], [5.526, 1.561, 24.737], [3.769, 1.556, 19.009], [7.085, 6.047, 21.501], [3.476, 10.249, 16.813], [2.355, 4.486, 12.807], [5.292, 2.04, 20.994], [3.769, 0.226, 24.57], [7.27, 0.225, 24.582], [5.525, 7.962, 25.157], [5.475, 9.974, 20.061], [3.764, 3.66, 22.349], [1.996, 2.923, 16.757], [3.824, 1.046, 22.787], [3.78, 9.148, 25.873], [2.047, 10.049, 19.951], [9.028, 1.557, 24.753], [0.519, 5.401, 19.675], [0.368, 0.427, 20.758], [3.746, 0.357, 20.84], [3.788, 5.52, 23.553], [3.802, 8.9, 21.626], [2.027, 1.561, 24.735], [9.143, 6.938, 19.708], [2.017, 7.054, 23.356], [3.768, 3.361, 20.129], [7.248, 8.742, 21.663], [7.287, 3.83, 18.571], [7.414, 0.876, 18.923], [1.99, 2.635, 22.974], [5.538, 4.534, 24.05], [3.832, 4.73, 15.421], [0.267, 0.223, 24.58], [5.518, 7.053, 23.351], [3.778, 6.706, 25.294], [9.814, 7.797, 16.317], [0.274, 9.143, 25.882], [0.428, 9.932, 17.479], [7.312, 0.18, 20.836], [7.267, 9.146, 25.882], [3.186, 9.622, 11.541], [2.037, 4.531, 24.052], [0.278, 6.702, 25.3], [7.29, 3.584, 22.57], [7.293, 5.518, 23.553], [0.266, 3.608, 22.535], [8.806, 1.818, 20.977], [1.991, 4.202, 19.884], [5.527, 9.626, 24.021], [8.721, 2.442, 18.977], [0.478, 8.93, 21.749], [1.725, 4.707, 16.112], [9.21, 7.973, 21.425], [5.553, 2.614, 22.951], [2.024, 7.957, 25.162], [1.736, 9.728, 14.747], [0.358, 6.256, 21.616], [0.238, 1.081, 22.729], [9.031, 7.05, 23.355], [9.022, 9.621, 24.036], [2.119, 7.765, 21.38], [2.149, 1.814, 21.106], [7.497, 3.894, 15.658], [1.846, 1.104, 17.83], [0.085, 1.61, 19.093], [8.82, 9.805, 14.716], [10.341, 3.918, 12.511], [4.198, 8.875, 14.644], [8.277, 0.603, 12.388], [2.028, 0.377, 12.653], [0.432, 5.485, 17.567], [3.528, 1.012, 14.395], [7.337, 7.068, 12.71], [1.168, 7.911, 17.499], [7.209, 5.449, 11.101], [9.126, 9.8, 20.374], [7.421, 6.254, 17.523], [5.645, 4.426, 17.06], [5.672, 3.677, 12.427], [4.068, 3.17, 13.644], [8.884, 9.849, 16.947], [5.417, 0.409, 17.93], [0.019, 8.402, 14.209], [0.234, 4.554, 14.859], [4.759, 4.506, 18.983], [1.668, 7.158, 19.519], [9.071, 5.668, 15.838], [9.314, 4.313, 19.873], [4.606, 8.393, 12.162], [6.013, 7.185, 19.348], [0.172, 1.727, 12.14]]}, "structure_after_r2SCAN": {"cell_angstrom": [10.5, 10.5, 31.0], "elements": "Si O Si O O O O Si Si Si O Si Si O O O O O Si O O O Si Si O O Si O O Si Si O Si O O O O O Si O O Si O O O O O Si Si O O O O Si Si O O O O O O Si Si O O O O Si O Si O O O Hf Hf O Hf Hf O Hf Hf O O O O O O O O O Hf Hf Hf O O O O O O O Hf Hf Hf Hf O O O O Hf O O O Hf O O Hf O O O O O Hf O O O O O Hf O O O O Hf O Hf Hf Hf Hf O O O O O Hf O O Gd O O Gd O O Gd O O Gd Gd O O O Gd O Gd Gd Gd Gd O O O Gd O Gd O O", "tags": "111110010000110110011101010101100001001110000101001011000001110010111011222111211211211111222111121211121212111112122212112122121112111112111221111111111111111111111111111111", "positions_angstrom": [[6.461, 6.216, 9.805], [6.426, 9.237, 13.068], [3.394, 2.164, 10.396], [8.322, 1.684, 16.681], [7.037, 0.595, 9.435], [4.228, 0.771, 6.065], [3.615, 0.023, 8.42], [0.18, 5.231, 9.73], [8.544, 1.323, 6.181], [1.654, 8.799, 6.685], [7.317, 7.693, 6.162], [6.32, 3.353, 6.217], [7.001, 3.825, 11.628], [7.066, 3.041, 10.21], [10.498, 6.438, 8.606], [8.171, 3.622, 12.693], [9.48, 4.504, 10.432], [3.289, 8.769, 6.516], [4.272, 9.977, 7.035], [6.092, 7.587, 10.572], [9.632, 0.155, 10.1], [5.269, 6.521, 13.583], [1.027, 1.058, 5.896], [6.284, 2.036, 9.228], [3.034, 5.487, 8.082], [2.081, 1.251, 9.92], [7.544, 6.204, 6.805], [0.91, 5.856, 11.132], [8.376, 9.32, 8.045], [3.095, 9.996, 15.107], [7.092, 2.208, 15.72], [3.107, 3.1, 7.191], [0.102, 6.146, 7.027], [7.594, 2.522, 5.632], [7.888, 10.376, 5.765], [5.601, 2.072, 16.454], [9.104, 5.886, 6.498], [1.35, 9.315, 8.227], [7.454, 10.372, 13.596], [2.525, 7.058, 13.037], [3.423, 6.191, 10.811], [2.081, 4.222, 7.726], [1.308, 1.248, 7.502], [0.946, 4.78, 6.719], [2.177, 1.953, 5.118], [4.816, 1.739, 9.822], [8.712, 1.345, 7.825], [5.95, 7.304, 17.602], [7.343, 9.203, 6.765], [6.665, 4.953, 6.225], [6.889, 1.146, 14.476], [1.139, 9.95, 5.638], [6.434, 8.805, 17.289], [3.737, 5.188, 9.54], [8.544, 0.18, 8.949], [5.803, 9.532, 7.157], [6.145, 2.661, 7.696], [0.892, 7.412, 6.377], [7.179, 6.339, 8.384], [4.727, 6.79, 16.673], [1.104, 4.057, 9.043], [9.629, 0.374, 11.72], [2.012, 0.276, 8.613], [4.918, 3.121, 5.38], [3.253, 2.007, 11.974], [10.025, 1.533, 5.536], [-0.118, 9.578, 12.343], [2.304, 5.835, 11.991], [3.289, 3.733, 10.037], [3.613, 2.255, 5.891], [5.292, 5.223, 9.338], [8.928, 6.589, 13.77], [1.655, 9.365, 23.811], [8.661, 7.693, 24.941], [-0.078, 5.257, 23.333], [1.855, 6.761, 15.676], [8.656, 2.378, 22.74], [3.759, 6.769, 14.838], [8.671, 4.267, 23.838], [7.338, 5.349, 19.415], [5.143, 7.456, 21.149], [6.912, 6.448, 25.069], [3.463, 6.09, 21.412], [6.805, 0.757, 22.527], [5.159, 1.301, 24.515], [3.429, 1.382, 18.841], [6.741, 5.801, 21.307], [3.183, 10.038, 16.742], [2.325, 4.445, 12.805], [4.937, 1.84, 20.809], [3.402, -0.034, 24.348], [6.903, -0.035, 24.36], [5.159, 7.702, 24.934], [5.149, 9.821, 19.874], [3.386, 3.41, 22.166], [1.764, 2.806, 16.474], [3.476, 0.778, 22.574], [3.414, 8.888, 25.651], [1.714, 9.815, 19.745], [8.662, 1.297, 24.531], [0.218, 5.197, 19.456], [0.055, 0.189, 20.544], [3.402, 0.131, 20.626], [3.422, 5.26, 23.331], [3.474, 8.659, 21.388], [1.661, 1.301, 24.513], [8.823, 6.743, 19.532], [1.65, 6.794, 23.134], [3.419, 3.152, 19.969], [6.9, 8.514, 21.455], [6.912, 3.62, 18.487], [7.154, 0.643, 18.72], [1.611, 2.383, 22.772], [5.172, 4.274, 23.828], [3.587, 4.688, 15.351], [-0.099, -0.037, 24.358], [5.152, 6.794, 23.129], [3.411, 6.446, 25.072], [9.535, 7.67, 16.242], [-0.093, 8.883, 25.66], [0.137, 9.829, 17.287], [6.987, -0.042, 20.626], [6.901, 8.886, 25.66], [2.97, 9.564, 11.38], [1.671, 4.271, 23.83], [-0.088, 6.442, 25.078], [6.92, 3.333, 22.385], [6.927, 5.258, 23.331], [-0.104, 3.349, 22.337], [8.41, 1.625, 20.79], [1.627, 3.932, 19.659], [5.161, 9.366, 23.799], [8.394, 2.263, 18.812], [0.15, 8.682, 21.544], [1.491, 4.617, 15.921], [8.874, 7.758, 21.237], [5.189, 2.364, 22.754], [1.658, 7.697, 24.94], [1.555, 9.691, 14.65], [0.019, 5.999, 21.41], [-0.135, 0.824, 22.519], [8.664, 6.79, 23.133], [8.655, 9.361, 23.814], [1.792, 7.524, 21.202], [1.793, 1.561, 20.925], [7.19, 3.818, 15.508], [1.521, 1.019, 17.612], [-0.262, 1.405, 18.944], [8.58, 9.657, 14.56], [10.242, 3.864, 12.411], [4.009, 8.77, 14.553], [8.129, 0.515, 12.268], [1.908, 0.354, 12.584], [0.192, 5.318, 17.377], [3.44, 0.897, 14.367], [7.144, 7.078, 12.694], [0.95, 7.834, 17.375], [7.138, 5.437, 11.102], [8.801, 9.586, 20.209], [7.058, 6.069, 17.385], [5.31, 4.328, 16.929], [5.584, 3.646, 12.361], [4.045, 3.07, 13.663], [8.576, 9.708, 16.797], [5.12, 0.275, 17.742], [-0.072, 8.232, 14.106], [0.017, 4.457, 14.69], [4.387, 4.331, 18.861], [1.382, 6.918, 19.358], [8.827, 5.529, 15.7], [9.016, 4.13, 19.611], [4.415, 8.33, 12.006], [5.685, 7.003, 19.21], [0.038, 1.66, 12.118]]}, "run_times": ["melt and quench of 2 cells with the learned potential PET-MAD, 64 runs (174 atoms): 2,160 to 6,438 s each on 4 vCPUs (AMD EPYC, Intel Xeon).", "r²SCAN relaxation in VASP, 128 runs (174 atoms): 1,332 to 7,507 s each on 16 vCPUs (AMD EPYC, Intel Xeon).", "HSE06 single point in VASP, 4 runs (174 atoms): 1,498 to 1,744 s each on 16 vCPUs (AMD EPYC)."]}